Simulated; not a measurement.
{"material": "amorphous Zr₀.₈La₀.₂O₁.₃₈N₀.₃₅ on GaN", "family": "amorphous insulators on GaN and silicon carbide", "design": {"channel": "GaN", "host": "Zr", "guest": "La", "share": 0.2, "nitrogen": 0.2}, "what": "one cell of amorphous Zr₀.₈La₀.₂O₁.₃₈N₀.₃₅", "formula": "La7Zr29N13O49", "method": "Quenched from the melt with the learned potential PET-MAD, which also gave the vibrations, and relaxed with its cell in r²SCAN (our DFT code). The gap with vibrations is from one snapshot, so its difference from the gap at rest is noisy. A gap is at Γ. It passes over one filled level for every 20 anions, and up to as many empty ones that are spread over fewer than ten atoms. The optical permittivity is from r²SCAN in VASP.", "check_against_measurements": {"summary": "Barriers for holes were compared with 18 photoemission values from three groups, mostly of simple oxides on GaN. A change of insulator within one group's values was 0.63 eV off, against 1.03 eV for predicting no change, but among the metal oxides alone it was hardly better than predicting no change. Barriers for electrons failed the same check (1.6 eV off, no better than no change), and oxynitrides, the interface's own dipole and the other properties are unchecked.", "properties": {"barrier for holes": {"bar": "missed, with an error in a change of 0.63 eV, where 0.5 was allowed and predicting no change gives 1.03", "least_change_taken_as_resolved": "0.65 eV"}}, "failed": {"barrier for electrons": "an error in a change of 1.63 eV, against a bar of 0.50 and 1.60 for predicting no change"}}, "known_limit": "Against 12 measured cases on GaN and SiC, ten of this method's conduction edges were within about 0.8 eV, as often high as low. MgO's was about 3 eV too low, and that of an oxide of Al and Ti 1.5 eV too high. So a change in the barrier for electrons between insulators was no better than predicting none.", "caveats": ["By our own rule, a cell is partly crystallised if its cations' strongest Bragg peak is over half a perfect crystal's. Glassy ones have 0.15 to 0.4 of it, and some lie between.", "The hybrid's gaps of these glasses can miss those of real films by about 2 eV either way. Silica's is 9.9 eV against a measured 8.9 (Afanas'ev and Stesmans, 2000), and MgO's barriers on GaN are 2.3 eV for holes and 0.1 for electrons, against a measured 1.2 and 2.8 (Supardan and colleagues, 2019)."], "quench_ps": 14.7, "partly_crystallised": false, "density_g_cm3": 5.546, "optical_permittivity_zz": 5.037, "gap_ev": {"r2scan": 3.228, "hse06": 4.055, "dielectric_dependent_pbe0": 4.394, "dielectric_dependent_pbe0_with_vibrations": 4.035}, "cations": {"La": {"anions_around": 7.571, "median_bond_angstrom": 2.548}, "Zr": {"anions_around": 5.793, "median_bond_angstrom": 2.123}}, "largest_force_left_ev_angstrom": 0.042, "structure_from_learned_potential": {"lattice_angstrom": [[11.104, 0.0, 0.0], [0.0, 11.104, 0.0], [0.0, 0.0, 11.104]], "sites_fractional": [["La", 0.0466, 0.8322, 0.005], ["Zr", 0.4865, 0.7887, 0.2972], ["La", 0.9865, 0.2587, 0.6697], ["Zr", 0.2164, 0.5415, 0.444], ["Zr", 0.0256, 0.5217, 0.2466], ["O", 0.1711, 0.1804, 0.2387], ["N", 0.2192, 0.6546, 0.2786], ["Zr", 0.6967, 0.9249, 0.0877], ["O", 0.7454, 0.1592, 0.5273], ["O", 0.883, 0.3948, 0.5547], ["N", 0.1853, 0.3738, 0.5523], ["N", 0.6114, 0.3341, 0.1356], ["O", 0.6732, 0.5981, 0.1877], ["Zr", 0.4074, 0.0592, 0.4709], ["O", 0.3364, 0.9126, 0.6107], ["O", 0.6133, 0.5335, 0.9311], ["O", 0.4083, 0.4926, 0.5049], ["O", 0.787, 0.9411, 0.71], ["Zr", 0.2506, 0.3385, 0.1546], ["N", 0.8376, 0.4468, 0.9995], ["Zr", 0.8057, 0.3049, 0.1257], ["O", 0.7161, 0.1114, 0.0572], ["La", 0.966, 0.058, 0.2436], ["O", 0.2429, 0.6811, 0.5596], ["Zr", 0.3591, 0.3439, 0.5895], ["O", 0.3673, 0.706, 0.8016], ["Zr", 0.9343, 0.5702, 0.5849], ["Zr", 0.2713, 0.6371, 0.094], ["O", 0.3306, 0.0173, 0.8427], ["O", 0.983, 0.2085, 0.4312], ["O", 0.9084, 0.746, 0.6326], ["O", 0.4475, 0.6764, 0.1563], ["N", 0.3489, 0.9101, 0.348], ["O", 0.5808, 0.4302, 0.7044], ["N", 0.0288, 0.5897, 0.4257], ["Zr", 0.7902, 0.6209, 0.0492], ["Zr", 0.4862, 0.815, 0.605], ["O", 0.9564, 0.2144, 0.0837], ["O", 0.9219, 0.6578, 0.1727], ["O", 0.8729, 0.9103, 0.1126], ["Zr", 0.7319, 0.4094, 0.8254], ["O", 0.2186, 0.0983, 0.5144], ["O", 0.7633, 0.5993, 0.503], ["O", 0.1042, 0.0264, 0.0202], ["Zr", 0.4145, 0.8786, 0.9025], ["Zr", 0.0839, 0.1925, 0.9509], ["Zr", 0.9207, 0.919, 0.5788], ["Zr", 0.158, 0.2423, 0.4172], ["O", 0.4007, 0.2064, 0.1616], ["N", 0.6442, 0.8804, 0.256], ["Zr", 0.1885, 0.8186, 0.3828], ["O", 0.4208, 0.1746, 0.6489], ["O", 0.1585, 0.6525, 0.9273], ["O", 0.6319, 0.3829, 0.4213], ["O", 0.2856, 0.821, 0.0359], ["O", 0.3607, 0.2563, 0.4189], ["Zr", 0.343, 0.2114, 0.8338], ["Zr", 0.686, 0.0287, 0.3968], ["Zr", 0.5084, 0.2925, 0.3094], ["N", 0.5326, 0.1179, 0.3382], ["O", 0.1149, 0.9032, 0.2437], ["O", 0.1293, 0.858, 0.7855], ["O", 0.7872, 0.2487, 0.7786], ["O", 0.6902, 0.774, 0.9853], ["La", 0.7949, 0.7337, 0.3421], ["Zr", 0.0238, 0.516, 0.9176], ["Zr", 0.5483, 0.1745, 0.055], ["O", 0.161, 0.4026, 0.3125], ["O", 0.0246, 0.3456, 0.8585], ["N", 0.5654, 0.9656, 0.5318], ["O", 0.0051, 0.0542, 0.6669], ["O", 0.5484, 0.8822, 0.7775], ["N", 0.2494, 0.2443, 0.99], ["N", 0.1305, 0.4812, 0.0861], ["O", 0.3877, 0.5244, 0.9873], ["O", 0.7842, 0.1752, 0.2837], ["O", 0.0673, 0.5638, 0.7272], ["Zr", 0.184, 0.0025, 0.6738], ["La", 0.6444, 0.0943, 0.7091], ["La", 0.7466, 0.751, 0.776], ["Zr", 0.465, 0.5389, 0.8148], ["N", 0.5382, 0.7053, 0.4491], ["O", 0.5226, 0.2112, 0.8838], ["O", 0.3959, 0.4363, 0.2187], ["O", 0.5653, 0.6548, 0.687], ["N", 0.8516, 0.9284, 0.41], ["O", 0.1003, 0.8863, 0.5313], ["Zr", 0.8068, 0.2981, 0.4232], ["La", 0.2852, 0.0188, 0.1511], ["O", 0.8796, 0.4015, 0.267], ["Zr", 0.5314, 0.5105, 0.1105], ["O", 0.8237, 0.5321, 0.7485], ["Zr", 0.5933, 0.5454, 0.5316], ["Zr", 0.1893, 0.6991, 0.7386], ["O", 0.3522, 0.3944, 0.7728], ["O", 0.5011, 0.979, 0.0356], ["O", 0.1705, 0.1676, 0.7717], ["O", 0.9148, 0.6802, 0.9219]]}, "structure_after_r2scan": {"lattice_angstrom": [[11.304, -0.199, 0.217], [-0.199, 11.058, -0.012], [0.217, -0.012, 10.987]], "sites_fractional": [["La", 0.0513, 0.8288, 0.0153], ["Zr", 0.4879, 0.7895, 0.2955], ["La", 0.9828, 0.2595, 0.6723], ["Zr", 0.2177, 0.5374, 0.4483], ["Zr", 0.0332, 0.5267, 0.2503], ["O", 0.1719, 0.1824, 0.236], ["N", 0.217, 0.6523, 0.2732], ["Zr", 0.7038, 0.9279, 0.0874], ["O", 0.7385, 0.1645, 0.5267], ["O", 0.8888, 0.3939, 0.5577], ["N", 0.1826, 0.3688, 0.5556], ["N", 0.6148, 0.3343, 0.1347], ["O", 0.6711, 0.6023, 0.1894], ["Zr", 0.4048, 0.0547, 0.4686], ["O", 0.3306, 0.9124, 0.6273], ["O", 0.6099, 0.5353, 0.9293], ["O", 0.41, 0.486, 0.5066], ["O", 0.7837, 0.9471, 0.7092], ["Zr", 0.2545, 0.3407, 0.1527], ["N", 0.8376, 0.4497, 0.9946], ["Zr", 0.8079, 0.3031, 0.1248], ["O", 0.7212, 0.1162, 0.0535], ["La", 0.9672, 0.0615, 0.2417], ["O", 0.2618, 0.6837, 0.556], ["Zr", 0.352, 0.338, 0.5901], ["O", 0.3708, 0.705, 0.7995], ["Zr", 0.9267, 0.5741, 0.5839], ["Zr", 0.274, 0.636, 0.0888], ["O", 0.349, 0.0256, 0.8882], ["O", 0.9828, 0.2083, 0.4318], ["O", 0.8689, 0.7478, 0.5954], ["O", 0.4499, 0.6798, 0.1506], ["N", 0.3481, 0.9028, 0.3494], ["O", 0.5834, 0.4325, 0.7041], ["N", 0.0438, 0.5917, 0.4361], ["Zr", 0.7983, 0.6221, 0.053], ["Zr", 0.4765, 0.8095, 0.6071], ["O", 0.9558, 0.2163, 0.0805], ["O", 0.9239, 0.656, 0.1807], ["O", 0.8754, 0.9108, 0.1139], ["Zr", 0.7253, 0.4125, 0.8251], ["O", 0.2145, 0.0873, 0.5038], ["O", 0.7633, 0.5705, 0.4825], ["O", 0.1036, 0.0286, 0.029], ["Zr", 0.4245, 0.8768, 0.9137], ["Zr", 0.0869, 0.1915, 0.9491], ["Zr", 0.9118, 0.9253, 0.5714], ["Zr", 0.1555, 0.2387, 0.4166], ["O", 0.4016, 0.2064, 0.1526], ["N", 0.6468, 0.8822, 0.258], ["Zr", 0.1844, 0.8118, 0.3817], ["O", 0.4145, 0.171, 0.6516], ["O", 0.164, 0.6507, 0.9233], ["O", 0.6272, 0.3738, 0.4222], ["O", 0.2864, 0.8195, 0.0387], ["O", 0.359, 0.2488, 0.4193], ["Zr", 0.3496, 0.207, 0.8381], ["Zr", 0.6813, 0.0338, 0.3939], ["Zr", 0.5073, 0.2918, 0.3077], ["N", 0.5306, 0.1155, 0.3323], ["O", 0.1136, 0.9027, 0.2492], ["O", 0.128, 0.8586, 0.7911], ["O", 0.783, 0.2542, 0.7772], ["O", 0.699, 0.7741, 0.9873], ["La", 0.7853, 0.7372, 0.3488], ["Zr", 0.0267, 0.5164, 0.9167], ["Zr", 0.5537, 0.1729, 0.0539], ["O", 0.1635, 0.4019, 0.3139], ["O", 0.0338, 0.3469, 0.8562], ["N", 0.5569, 0.9651, 0.5293], ["O", 0.0023, 0.0563, 0.6633], ["O", 0.5477, 0.8827, 0.7743], ["N", 0.2452, 0.2528, 0.9878], ["N", 0.1302, 0.4838, 0.0875], ["O", 0.3873, 0.5172, 0.9918], ["O", 0.7841, 0.1807, 0.2844], ["O", 0.0612, 0.5783, 0.7219], ["Zr", 0.1725, 0.9976, 0.6655], ["La", 0.64, 0.0959, 0.7079], ["La", 0.7375, 0.7547, 0.7762], ["Zr", 0.4646, 0.5363, 0.8142], ["N", 0.5444, 0.7043, 0.4457], ["O", 0.5279, 0.2207, 0.8842], ["O", 0.4009, 0.4338, 0.2238], ["O", 0.5649, 0.6562, 0.6824], ["N", 0.8463, 0.9416, 0.4051], ["O", 0.0894, 0.8718, 0.5374], ["Zr", 0.8036, 0.3085, 0.424], ["La", 0.282, 0.0202, 0.1477], ["O", 0.8833, 0.4028, 0.2662], ["Zr", 0.5332, 0.5128, 0.1108], ["O", 0.8159, 0.543, 0.7473], ["Zr", 0.5916, 0.5419, 0.5275], ["Zr", 0.1954, 0.7051, 0.7375], ["O", 0.3538, 0.393, 0.7725], ["O", 0.5175, 0.971, 0.0433], ["O", 0.1783, 0.1539, 0.7763], ["O", 0.9234, 0.6823, 0.9253]]}, "run_times": ["r²SCAN and HSE06 on the channel's crystal in our DFT code (4 atoms): 11 s on 16 vCPUs (Intel Xeon).", "melt, quench and vibrations of the glass with PET-MAD, 6 runs (98 atoms): 1,584 to 4,867 s each on 4 vCPUs (AMD EPYC).", "r²SCAN relaxation of the glass in our DFT code, 6 runs (98 atoms): 214 to 566 s each on 16 vCPUs (Intel Xeon).", "levels of the glass in our DFT code, once with HSE06 and twice with dielectric-dependent PBE0, 6 runs (98 atoms): 334 to 629 s each on 16 vCPUs (Intel Xeon).", "melt and quench of the insulator on the channel with PET-MAD, 10 runs (285 atoms): 766 to 1,573 s each on 16 vCPUs (AMD EPYC, Intel Xeon).", "r²SCAN relaxation of the stack in our DFT code, 10 runs (375 atoms): 398 to 1,068 s each on 16 vCPUs (Intel Xeon)."]}